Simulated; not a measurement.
{"formula": "Sc2TaPt9", "space_group": "P4/mmm", "property": "orbital make-up of the electronic states", "method": {"name": "r²SCAN, with Löwdin's projections of the states", "program": "our DFT code", "known_error": "In our tests on 61 crystals, our DFT code and VASP agreed within 0.05 eV on a centre and 1 point on a share nine times in ten, but another choice of orbitals often changes a share by 10 to 60% of itself, and typically moves a centre by 0.1 eV, or by 0.3 for an early metal's d and 0.7 for a metal's p."}, "notes": ["Our DFT code projects the states on free atoms' orbitals, made orthogonal by Löwdin's method, and our own script averages over energy, so counts and shares are approximate.", "A shell's centre is the mean energy of the middle 80% of its filled states, over all its element's atoms, and its marks are the means around their 10% and 90% points. Its count includes its share of the bonds, so a formally empty shell has one too.", "Energies are from the Fermi level, and states are counted down to −12 eV, or −17 for Sc 3d and Ta 5d. A shell may have gaps between its marks, so its centre is a mean and needn't be a level. Weight in a distant band can pull a mark far out, and the centre too.", "Densities of states are of both spins, and are converged to about 5%, except beside narrow peaks and in dips. Those at the Fermi level are averaged over about 0.1 eV, so beside a steep edge they take in its tail.", "The rest of the states lies in shells that aren't named, such as most elements' outer s, or in no orbital, as between the atoms. Most metals' empty p shells aren't projected on, so their neighbours' counts and shares take in part of that weight.", "The d shell of Sc is wide enough to take in part of the neighbours' states, so its weight in the filled states and at the Fermi level can be too high.", "These states are calculated without spin–orbit coupling, which would split Pt 5d and Ta 5d."], "values": {"filled_shells": {"Sc 3d": {"electrons_per_atom": 1.8, "centre_eV": -3.26, "lower_mark_eV": -6.0, "upper_mark_eV": -0.9}, "Ta 5d": {"electrons_per_atom": 3.7, "centre_eV": -4.21, "lower_mark_eV": -6.8, "upper_mark_eV": -1.2}, "Pt 5d": {"electrons_per_atom": 9.0, "centre_eV": -3.66, "lower_mark_eV": -6.0, "upper_mark_eV": -1.3}}, "states_at_the_fermi_level_per_eV_per_atom": 0.32, "mean_states_per_eV_per_atom_in_ranges_from_the_fermi_level": {"−1.5 to 0 eV": 0.7, "−0.3 to 0 eV": 0.51, "0 to 0.3 eV": 0.2, "0 to 1.5 eV": 0.4}, "shares_at_the_fermi_level_percent": {"Pt 5d": 90, "Ta 5d": 3, "Sc 3d": 2, "the rest": 5}, "states_at_the_fermi_level_per_eV_per_atom_of_its_element": {"Sc 3d": 0.041, "Ta 5d": 0.097, "Pt 5d": 0.38}}, "structure": {"cell": {"a": 3.978, "c": 11.92}, "sites": [["Sc", "2g", 0, 0, 0.3372], ["Ta", "1a", 0, 0, 0], ["Pt", "1c", 0.5, 0.5, 0], ["Pt", "2e", 0, 0.5, 0.5], ["Pt", "2h", 0.5, 0.5, 0.3309], ["Pt", "4i", 0, 0.5, 0.1613]], "relaxed_in": "r²SCAN", "starting_structure": "a calculated one from the Alexandria database"}, "ground_state": {"method": "r²SCAN", "program": "our DFT code", "energy_above_hull_meV_per_atom": 0, "magnetic_order": "none"}, "notes_on_the_results": {"notes": ["Within 1.5 eV of the Fermi level the density of states, per eV and atom and averaged over about 0.1 eV, is highest (1.17) at the upper end of that range. Within 1.5 eV of the Fermi level it is lowest (0.050) at +0.45 eV."]}, "run_times": {"this_property": ["Our DFT code, r²SCAN single point with density of states (12 atoms, 243 k-points, 1,734-point k-mesh for the density of states): 24 s on 16 vCPUs (AMD EPYC)."]}}